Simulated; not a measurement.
{"material": "amorphous Hf₀.₉Al₀.₁O₁.₉₅ on Ge", "family": "amorphous insulators on silicon, germanium and other cubic channels", "design": {"channel": "Ge", "host": "Hf", "guest": "Al", "share": 0.1, "nitrogen": 0}, "what": "one periodic stack of amorphous Hf₀.₉Al₀.₁O₁.₉₅ and Ge(001), with two interfaces", "formula": "Al4Hf38Ge88O98", "method": "A stack is periodic, with two abrupt interfaces on Ge(001), and has no native oxide, interlayer, hydrogen or fixed charge. The insulator has just enough extra anions to take the electrons of the faces' cut bonds. The insulator was melted and quenched between the faces by the learned potential PET-MAD, with every mass set to 25 u, under restraints that keep the channel whole, its back bonds free of anions, the anions apart and the film unpolarised. Then r²SCAN relaxed it for up to about eight steps at one k-point, with the channel's inner planes held, and lined up the two sides by the potentials at their atoms. The insulator's edges are medians over 6 cells of the glass alone, which PET-MAD quenched and r²SCAN relaxed. They are from PBE0 with 1/ε∞ of exact exchange, in one snapshot of PET-MAD's zero-point and 300 K vibrations. The channel's edges are HSE06's at r²SCAN's lattice, with the valence edge raised as spin–orbit coupling raises r²SCAN's. The code is our DFT code, but for the channel's lattice and spin–orbit shift and the glass's ε∞, which are VASP's.", "check_against_measurements": {"summary": "This method failed its check, against internal photoemission from one group on 12 channels and photoemission from seven groups on silicon. Between channels, a change in the insulator's conduction edge over the channel's valence edge was 0.68 eV off (root mean square), where 0.5 was allowed and predicting no change gives 0.70. A change of insulator was 0.69 eV off for electrons, against 0.64, and 0.87 for holes, against 0.92. Without silica, both were about twice as far off as predicting no change. Against internal photoemission, the conduction edges of insulators other than silica lay 0.5 eV too low on silicon, on average, and 0.5 eV too high on germanium. Barriers for holes were 0.7 eV too high on average, and Al₂O₃'s and HfO₂'s on silicon 0.9 to 2.3 eV too high. Nine of the alloy channels weren't compared, SiGe among them. The channel's gap, which the barrier for electrons subtracts, is unchecked, as are the density, the permittivity and the bonds.", "properties": {}}, "caveats": ["The potential feels no long-range field, and it sets where the ions near the interface end up, and so the interface's dipole. Melting eight pairs again in r²SCAN moved their mean barriers by up to 0.7 eV, and the standard errors leave that out.", "A stack has a gap if r²SCAN gives it over 0.3 eV at its one k-point. The others are averaged in, and the mean is unsound if they are the majority.", "By our own rule, a cell is partly crystallised if its cations' strongest Bragg peak is over half a perfect crystal's. Glassy ones have 0.15 to 0.4 of it, and some lie between.", "The hybrid's gaps of these glasses can miss those of real films by about 2 eV either way. Silica's is 9.9 eV against a measured 8.9 (Afanas'ev and Stesmans, 2000)."], "against_photoemission": "This very pair wasn't compared. In the check's HfO₂ on Ge, the insulator's conduction edge over the channel's valence edge is 0.52 eV above one group's measured value, and the barrier for holes is within 0.1 eV of what follows from that group's gap of the insulator. This design may miss by another amount.", "this_stack": {"electron_barrier_ev": 2.369, "hole_barrier_ev": 3.079, "r2scan_gap_at_one_k_point_ev": 0.758}, "mean_of_all_stacks": {"electron_barrier_ev": 2.738, "hole_barrier_ev": 2.711, "percent_with_a_gap": 80.0}, "partly_crystallised": false, "strongest_bragg_peak_of_the_cations": 0.19, "mean_atom_of_the_channel_faces": {"bonds_to_insulator_anions": 2.125, "bonds_to_insulator_cations": 0.0, "bonds_along_the_face": 0.0, "share_with_under_four_bonds": 0.0}, "largest_force_left_ev_angstrom": 0.193, "quench_ps": 13.8, "structure_from_learned_potential": {"lattice_angstrom": [[11.361, 0.0, 0.0], [0.0, 11.361, 0.0], [0.0, 0.0, 30.077]], "sites_fractional": [["Ge", 0.9742, 0.97, 0.4676], ["Ge", 0.2896, 0.2536, 0.4822], ["Ge", 0.9903, 0.4993, 0.4787], ["Ge", 0.2375, 0.7062, 0.4848], ["Ge", 0.5296, 0.0086, 0.4576], ["Ge", 0.7615, 0.256, 0.4689], ["Ge", 0.4639, 0.4941, 0.4901], ["Ge", 0.772, 0.7606, 0.4649], ["Ge", 0.1345, 0.3731, 0.4354], ["Ge", 0.3751, 0.1251, 0.4232], ["Ge", 0.1339, 0.8597, 0.4305], ["Ge", 0.3785, 0.6245, 0.427], ["Ge", 0.6178, 0.3876, 0.4317], ["Ge", 0.8797, 0.1232, 0.4226], ["Ge", 0.6343, 0.8635, 0.4164], ["Ge", 0.8864, 0.6211, 0.4226], ["Ge", 0.0088, 0.254, 0.3811], ["Ge", 0.2444, 0.9953, 0.3801], ["Ge", 0.0074, 0.7522, 0.378], ["Ge", 0.2503, 0.4976, 0.3811], ["Ge", 0.5042, 0.2571, 0.3795], ["Ge", 0.7535, 0.003, 0.3752], ["Ge", 0.4963, 0.745, 0.3761], ["Ge", 0.7482, 0.4987, 0.3799], ["Ge", 0.125, 0.125, 0.3305], ["Ge", 0.375, 0.375, 0.3305], ["Ge", 0.125, 0.625, 0.3305], ["Ge", 0.375, 0.875, 0.3305], ["Ge", 0.625, 0.125, 0.3305], ["Ge", 0.875, 0.375, 0.3305], ["Ge", 0.625, 0.625, 0.3305], ["Ge", 0.875, 0.875, 0.3305], ["Ge", 0.0, 0.0, 0.2833], ["Ge", 0.25, 0.25, 0.2833], ["Ge", 0.0, 0.5, 0.2833], ["Ge", 0.25, 0.75, 0.2833], ["Ge", 0.5, 0.0, 0.2833], ["Ge", 0.75, 0.25, 0.2833], ["Ge", 0.5, 0.5, 0.2833], ["Ge", 0.75, 0.75, 0.2833], ["Ge", 0.125, 0.375, 0.2361], ["Ge", 0.375, 0.125, 0.2361], ["Ge", 0.125, 0.875, 0.2361], ["Ge", 0.375, 0.625, 0.2361], ["Ge", 0.625, 0.375, 0.2361], ["Ge", 0.875, 0.125, 0.2361], ["Ge", 0.625, 0.875, 0.2361], ["Ge", 0.875, 0.625, 0.2361], ["Ge", 0.0, 0.25, 0.1889], ["Ge", 0.25, 0.0, 0.1889], ["Ge", 0.0, 0.75, 0.1889], ["Ge", 0.25, 0.5, 0.1889], ["Ge", 0.5, 0.25, 0.1889], ["Ge", 0.75, 0.0, 0.1889], ["Ge", 0.5, 0.75, 0.1889], ["Ge", 0.75, 0.5, 0.1889], ["Ge", 0.125, 0.125, 0.1416], ["Ge", 0.375, 0.375, 0.1416], ["Ge", 0.125, 0.625, 0.1416], ["Ge", 0.375, 0.875, 0.1416], ["Ge", 0.625, 0.125, 0.1416], ["Ge", 0.875, 0.375, 0.1416], ["Ge", 0.625, 0.625, 0.1416], ["Ge", 0.875, 0.875, 0.1416], ["Ge", 0.0015, 0.0036, 0.0952], ["Ge", 0.2422, 0.2533, 0.094], ["Ge", 0.9928, 0.5092, 0.0942], ["Ge", 0.2478, 0.7495, 0.0937], ["Ge", 0.502, 0.0013, 0.0937], ["Ge", 0.7476, 0.2501, 0.0942], ["Ge", 0.4958, 0.5061, 0.0935], ["Ge", 0.7444, 0.754, 0.0905], ["Ge", 0.1168, 0.3869, 0.0485], ["Ge", 0.3707, 0.1245, 0.0504], ["Ge", 0.1218, 0.8761, 0.0487], ["Ge", 0.3718, 0.6308, 0.0442], ["Ge", 0.6128, 0.37, 0.0489], ["Ge", 0.8837, 0.1341, 0.0484], ["Ge", 0.6228, 0.8858, 0.0408], ["Ge", 0.8728, 0.6307, 0.0426], ["Ge", 0.9746, 0.2879, 0.9995], ["Ge", 0.2654, 0.9842, 0.0046], ["Ge", 0.9835, 0.7813, 0.9976], ["Ge", 0.2559, 0.4874, 0.0], ["Ge", 0.4649, 0.2669, 0.0021], ["Ge", 0.781, 0.9985, 0.9999], ["Ge", 0.4698, 0.7801, 0.9954], ["Ge", 0.7501, 0.4795, 0.0034], ["O", 0.9228, 0.4717, 0.688], ["Hf", 0.6219, 0.0354, 0.7185], ["O", 0.376, 0.2207, 0.7517], ["O", 0.3156, 0.3872, 0.8124], ["Hf", 0.8061, 0.4407, 0.9032], ["Hf", 0.219, 0.4624, 0.6423], ["O", 0.3783, 0.5709, 0.6419], ["O", 0.31, 0.6163, 0.7951], ["O", 0.7393, 0.0836, 0.6649], ["Hf", 0.298, 0.2039, 0.8145], ["O", 0.7119, 0.3712, 0.7861], ["O", 0.3247, 0.566, 0.5131], ["O", 0.5428, 0.3792, 0.8356], ["O", 0.1991, 0.0664, 0.9626], ["O", 0.1358, 0.4308, 0.7626], ["O", 0.5188, 0.3646, 0.6335], ["Hf", 0.7884, 0.99, 0.8019], ["Hf", 0.4215, 0.3096, 0.5774], ["O", 0.5793, 0.8785, 0.7578], ["O", 0.1172, 0.0597, 0.6025], ["O", 0.649, 0.2654, 0.7133], ["O", 0.4135, 0.619, 0.7201], ["O", 0.7469, 0.7531, 0.6051], ["Hf", 0.0784, 0.6168, 0.9089], ["Hf", 0.0382, 0.3884, 0.8218], ["O", 0.2977, 0.7867, 0.5316], ["Hf", 0.9844, 0.9766, 0.5769], ["Hf", 0.5602, 0.5876, 0.9063], ["O", 0.3799, 0.8038, 0.6359], ["O", 0.9707, 0.2738, 0.5816], ["O", 0.992, 0.1114, 0.883], ["O", 0.8016, 0.0097, 0.5766], ["O", 0.7506, 0.2343, 0.5296], ["Hf", 0.2534, 0.8498, 0.8536], ["Hf", 0.0407, 0.6394, 0.5776], ["O", 0.8444, 0.367, 0.9771], ["O", 0.7859, 0.7433, 0.6959], ["O", 0.7388, 0.0602, 0.8583], ["O", 0.6799, 0.5166, 0.951], ["O", 0.0046, 0.6685, 0.8488], ["O", 0.4667, 0.1772, 0.8339], ["Hf", 0.5152, 0.4961, 0.6812], ["Hf", 0.93, 0.0645, 0.7091], ["O", 0.2008, 0.6449, 0.6059], ["Hf", 0.9761, 0.3283, 0.6441], ["O", 0.6923, 0.294, 0.8999], ["O", 0.0144, 0.8107, 0.5712], ["O", 0.9062, 0.338, 0.8641], ["O", 0.3561, 0.9865, 0.5817], ["Al", 0.0319, 0.52, 0.7313], ["O", 0.8567, 0.8772, 0.4891], ["O", 0.963, 0.5097, 0.5374], ["Hf", 0.2782, 0.1983, 0.6896], ["Hf", 0.3099, 0.4759, 0.7515], ["O", 0.1482, 0.8174, 0.6809], ["O", 0.055, 0.4728, 0.6166], ["Hf", 0.7823, 0.596, 0.6529], ["O", 0.5869, 0.9633, 0.5951], ["O", 0.5157, 0.7191, 0.9439], ["O", 0.1946, 0.5347, 0.9508], ["O", 0.7744, 0.0876, 0.9527], ["Hf", 0.2944, 0.7111, 0.6794], ["O", 0.9201, 0.1033, 0.7799], ["O", 0.7075, 0.5507, 0.8649], ["O", 0.9186, 0.9373, 0.6532], ["O", 0.9372, 0.925, 0.8337], ["O", 0.5055, 0.2135, 0.9502], ["Hf", 0.8034, 0.3703, 0.7291], ["Hf", 0.9761, 0.7853, 0.6867], ["O", 0.0413, 0.2587, 0.9486], ["O", 0.9076, 0.2403, 0.7009], ["O", 0.6052, 0.6014, 0.6377], ["O", 0.3293, 0.8214, 0.7342], ["Hf", 0.5537, 0.2674, 0.7798], ["O", 0.513, 0.9593, 0.5143], ["O", 0.3021, 0.2397, 0.8871], ["Hf", 0.4509, 0.7481, 0.7754], ["O", 0.0576, 0.7569, 0.948], ["O", 0.0089, 0.9115, 0.7387], ["O", 0.9963, 0.672, 0.7421], ["O", 0.5915, 0.896, 0.6741], ["O", 0.6986, 0.4936, 0.7005], ["O", 0.6461, 0.111, 0.7784], ["O", 0.6412, 0.1064, 0.4784], ["Hf", 0.1528, 0.1603, 0.9123], ["O", 0.5222, 0.5063, 0.5482], ["O", 0.1796, 0.5647, 0.6988], ["O", 0.6159, 0.6607, 0.7651], ["Hf", 0.6207, 0.5175, 0.8049], ["Hf", 0.6546, 0.0738, 0.546], ["Al", 0.4204, 0.8737, 0.5484], ["Hf", 0.315, 0.5339, 0.855], ["O", 0.8688, 0.8785, 0.9817], ["O", 0.3266, 0.2011, 0.6219], ["O", 0.9316, 0.5404, 0.9256], ["O", 0.7041, 0.6838, 0.5082], ["O", 0.435, 0.4637, 0.9042], ["O", 0.5108, 0.1173, 0.6737], ["O", 0.2477, 0.6902, 0.8815], ["Hf", 0.8476, 0.3717, 0.5572], ["Hf", 0.6485, 0.642, 0.5677], ["O", 0.1059, 0.6442, 0.5071], ["O", 0.3044, 0.4349, 0.584], ["O", 0.1432, 0.305, 0.6656], ["O", 0.7878, 0.3219, 0.6275], ["O", 0.312, 0.02, 0.6864], ["O", 0.2163, 0.0628, 0.7838], ["Hf", 0.976, 0.7707, 0.8003], ["O", 0.0219, 0.0364, 0.5169], ["O", 0.8706, 0.3757, 0.4863], ["O", 0.5013, 0.4383, 0.7536], ["O", 0.5676, 0.1945, 0.5812], ["Hf", 0.3606, 0.6254, 0.5751], ["Al", 0.7036, 0.7825, 0.7451], ["Hf", 0.4443, 0.9654, 0.6419], ["O", 0.4017, 0.8519, 0.8254], ["O", 0.3556, 0.3716, 0.9869], ["Hf", 0.8181, 0.1642, 0.8973], ["O", 0.7795, 0.5238, 0.5873], ["O", 0.1967, 0.0132, 0.8709], ["O", 0.4971, 0.7409, 0.5635], ["O", 0.2889, 0.1967, 0.5386], ["Hf", 0.4864, 0.2829, 0.89], ["O", 0.9502, 0.6688, 0.6383], ["O", 0.117, 0.2311, 0.8282], ["Hf", 0.0583, 0.0495, 0.823], ["Hf", 0.1921, 0.9455, 0.7313], ["O", 0.4158, 0.3419, 0.5038], ["O", 0.7978, 0.8026, 0.7915], ["Hf", 0.7325, 0.912, 0.6321], ["O", 0.1117, 0.099, 0.7053], ["Al", 0.2518, 0.1018, 0.5835], ["O", 0.7834, 0.9647, 0.732], ["O", 0.3388, 0.3855, 0.691], ["O", 0.143, 0.8549, 0.8028], ["Hf", 0.6427, 0.2337, 0.6461], ["O", 0.925, 0.4484, 0.7726], ["O", 0.3626, 0.8842, 0.9763], ["O", 0.4948, 0.6197, 0.8431], ["O", 0.1423, 0.4799, 0.8626]]}, "structure_after_r2scan": {"lattice_angstrom": [[11.361, 0.0, 0.0], [0.0, 11.361, 0.0], [0.0, 0.0, 30.077]], "sites_fractional": [["Ge", 0.9736, 0.9785, 0.4659], ["Ge", 0.2905, 0.2516, 0.4811], ["Ge", 0.0141, 0.5219, 0.4747], ["Ge", 0.2313, 0.7258, 0.4722], ["Ge", 0.5283, 0.0059, 0.4562], ["Ge", 0.7596, 0.2577, 0.4673], ["Ge", 0.4674, 0.4817, 0.4856], ["Ge", 0.774, 0.7669, 0.4627], ["Ge", 0.1382, 0.3751, 0.435], ["Ge", 0.3741, 0.1227, 0.4231], ["Ge", 0.1256, 0.8712, 0.4264], ["Ge", 0.3807, 0.6219, 0.4269], ["Ge", 0.6163, 0.3812, 0.4305], ["Ge", 0.8773, 0.1274, 0.4221], ["Ge", 0.6334, 0.8637, 0.4149], ["Ge", 0.8842, 0.6209, 0.4219], ["Ge", 0.0095, 0.2552, 0.3803], ["Ge", 0.246, 0.9971, 0.3778], ["Ge", 0.0039, 0.751, 0.3763], ["Ge", 0.2526, 0.4984, 0.3799], ["Ge", 0.5018, 0.255, 0.3785], ["Ge", 0.7542, 0.0042, 0.3746], ["Ge", 0.495, 0.7441, 0.3751], ["Ge", 0.7457, 0.4974, 0.3793], ["Ge", 0.125, 0.125, 0.3305], ["Ge", 0.375, 0.375, 0.3305], ["Ge", 0.125, 0.625, 0.3305], ["Ge", 0.375, 0.875, 0.3305], ["Ge", 0.625, 0.125, 0.3305], ["Ge", 0.875, 0.375, 0.3305], ["Ge", 0.625, 0.625, 0.3305], ["Ge", 0.875, 0.875, 0.3305], ["Ge", 0.0, 0.0, 0.2833], ["Ge", 0.25, 0.25, 0.2833], ["Ge", 0.0, 0.5, 0.2833], ["Ge", 0.25, 0.75, 0.2833], ["Ge", 0.5, 0.0, 0.2833], ["Ge", 0.75, 0.25, 0.2833], ["Ge", 0.5, 0.5, 0.2833], ["Ge", 0.75, 0.75, 0.2833], ["Ge", 0.125, 0.375, 0.2361], ["Ge", 0.375, 0.125, 0.2361], ["Ge", 0.125, 0.875, 0.2361], ["Ge", 0.375, 0.625, 0.2361], ["Ge", 0.625, 0.375, 0.2361], ["Ge", 0.875, 0.125, 0.2361], ["Ge", 0.625, 0.875, 0.2361], ["Ge", 0.875, 0.625, 0.2361], ["Ge", 0.0, 0.25, 0.1889], ["Ge", 0.25, 0.0, 0.1889], ["Ge", 0.0, 0.75, 0.1889], ["Ge", 0.25, 0.5, 0.1889], ["Ge", 0.5, 0.25, 0.1889], ["Ge", 0.75, 0.0, 0.1889], ["Ge", 0.5, 0.75, 0.1889], ["Ge", 0.75, 0.5, 0.1889], ["Ge", 0.125, 0.125, 0.1416], ["Ge", 0.375, 0.375, 0.1416], ["Ge", 0.125, 0.625, 0.1416], ["Ge", 0.375, 0.875, 0.1416], ["Ge", 0.625, 0.125, 0.1416], ["Ge", 0.875, 0.375, 0.1416], ["Ge", 0.625, 0.625, 0.1416], ["Ge", 0.875, 0.875, 0.1416], ["Ge", 0.0026, 0.0018, 0.0966], ["Ge", 0.2465, 0.2508, 0.0934], ["Ge", 0.9967, 0.5041, 0.0934], ["Ge", 0.2495, 0.7471, 0.0946], ["Ge", 0.5033, 0.0001, 0.0946], ["Ge", 0.745, 0.2505, 0.0956], ["Ge", 0.496, 0.5038, 0.094], ["Ge", 0.7484, 0.749, 0.0926], ["Ge", 0.1189, 0.3781, 0.046], ["Ge", 0.3778, 0.1245, 0.0485], ["Ge", 0.1235, 0.8743, 0.0501], ["Ge", 0.3708, 0.6254, 0.0443], ["Ge", 0.613, 0.3696, 0.0483], ["Ge", 0.8754, 0.1261, 0.0521], ["Ge", 0.6217, 0.8745, 0.0451], ["Ge", 0.8766, 0.6303, 0.043], ["Ge", 0.967, 0.2713, 0.0034], ["Ge", 0.2693, 0.9792, 0.0068], ["Ge", 0.9864, 0.7812, 0.9988], ["Ge", 0.2569, 0.4849, 0.9985], ["Ge", 0.4699, 0.2685, 0.9985], ["Ge", 0.7741, 0.985, 0.0062], ["Ge", 0.4721, 0.775, 0.9979], ["Ge", 0.7542, 0.48, 0.0061], ["O", 0.9187, 0.4779, 0.6828], ["Hf", 0.6218, 0.0349, 0.7183], ["O", 0.3204, 0.2524, 0.7488], ["O", 0.325, 0.3892, 0.8206], ["Hf", 0.8224, 0.4435, 0.905], ["Hf", 0.2154, 0.469, 0.6379], ["O", 0.3737, 0.5817, 0.6364], ["O", 0.3264, 0.6117, 0.7938], ["O", 0.7401, 0.0851, 0.6642], ["Hf", 0.2878, 0.2061, 0.8113], ["O", 0.7273, 0.379, 0.7872], ["O", 0.3241, 0.5378, 0.5063], ["O", 0.5708, 0.3697, 0.8453], ["O", 0.2024, 0.0595, 0.9639], ["O", 0.1506, 0.4589, 0.7592], ["O", 0.5167, 0.3616, 0.6316], ["Hf", 0.7847, 0.986, 0.8034], ["Hf", 0.419, 0.2956, 0.5762], ["O", 0.5819, 0.8731, 0.7558], ["O", 0.1097, 0.0601, 0.6029], ["O", 0.6588, 0.2581, 0.717], ["O", 0.4162, 0.6098, 0.7184], ["O", 0.7424, 0.755, 0.6052], ["Hf", 0.0791, 0.6216, 0.9096], ["Hf", 0.0511, 0.4094, 0.8164], ["O", 0.301, 0.7778, 0.5225], ["Hf", 0.98, 0.9755, 0.575], ["Hf", 0.5672, 0.5851, 0.9096], ["O", 0.3792, 0.8186, 0.6401], ["O", 0.9633, 0.2781, 0.5767], ["O", 0.9897, 0.1233, 0.8765], ["O", 0.799, 0.0091, 0.5743], ["O", 0.7431, 0.2358, 0.5281], ["Hf", 0.2505, 0.8566, 0.8481], ["Hf", 0.0303, 0.6392, 0.5758], ["O", 0.8522, 0.3691, 0.984], ["O", 0.7852, 0.7396, 0.6955], ["O", 0.7498, 0.0489, 0.8619], ["O", 0.6838, 0.5105, 0.9531], ["O", 0.0004, 0.6722, 0.8496], ["O", 0.4562, 0.1872, 0.8301], ["Hf", 0.5096, 0.5016, 0.674], ["Hf", 0.9229, 0.0663, 0.7073], ["O", 0.1968, 0.6381, 0.5938], ["Hf", 0.9699, 0.3325, 0.639], ["O", 0.7508, 0.2846, 0.9062], ["O", 0.0129, 0.811, 0.5667], ["O", 0.92, 0.393, 0.8559], ["O", 0.346, 0.9788, 0.5782], ["Al", 0.038, 0.5293, 0.725], ["O", 0.857, 0.8851, 0.4864], ["O", 0.9648, 0.5156, 0.5311], ["Hf", 0.2607, 0.2, 0.6874], ["Hf", 0.3294, 0.458, 0.7536], ["O", 0.1495, 0.821, 0.6796], ["O", 0.0494, 0.4744, 0.6115], ["Hf", 0.7805, 0.5976, 0.6503], ["O", 0.5829, 0.9643, 0.593], ["O", 0.5234, 0.7169, 0.9467], ["O", 0.2031, 0.5382, 0.9487], ["O", 0.7413, 0.0679, 0.9594], ["Hf", 0.2972, 0.7128, 0.6788], ["O", 0.9077, 0.1071, 0.7772], ["O", 0.715, 0.5552, 0.8686], ["O", 0.9158, 0.9374, 0.6511], ["O", 0.9464, 0.928, 0.8298], ["O", 0.5088, 0.2317, 0.9432], ["Hf", 0.8071, 0.3758, 0.7261], ["Hf", 0.977, 0.7882, 0.685], ["O", 0.9975, 0.209, 0.9505], ["O", 0.9092, 0.2435, 0.6975], ["O", 0.6032, 0.6002, 0.6328], ["O", 0.3318, 0.8184, 0.7336], ["Hf", 0.584, 0.2688, 0.7874], ["O", 0.5095, 0.9576, 0.513], ["O", 0.2778, 0.2349, 0.8868], ["Hf", 0.4532, 0.7453, 0.7743], ["O", 0.0614, 0.762, 0.949], ["O", 0.0077, 0.9164, 0.7365], ["O", 0.9944, 0.6764, 0.74], ["O", 0.5869, 0.9042, 0.6723], ["O", 0.6913, 0.4899, 0.6964], ["O", 0.6438, 0.1003, 0.7815], ["O", 0.6401, 0.1031, 0.4764], ["Hf", 0.1428, 0.1433, 0.9138], ["O", 0.5305, 0.5109, 0.5413], ["O", 0.1622, 0.5795, 0.6874], ["O", 0.6208, 0.6552, 0.7665], ["Hf", 0.6292, 0.5203, 0.81], ["Hf", 0.6527, 0.0734, 0.5439], ["Al", 0.415, 0.869, 0.5454], ["Hf", 0.3176, 0.5502, 0.8559], ["O", 0.8757, 0.8828, 0.9833], ["O", 0.3269, 0.1855, 0.6197], ["O", 0.9431, 0.5417, 0.9338], ["O", 0.7038, 0.7012, 0.508], ["O", 0.4292, 0.4726, 0.9055], ["O", 0.511, 0.1228, 0.6757], ["O", 0.2463, 0.7052, 0.8802], ["Hf", 0.8447, 0.3786, 0.5506], ["Hf", 0.6445, 0.6466, 0.5649], ["O", 0.1082, 0.6471, 0.4961], ["O", 0.3108, 0.4273, 0.5826], ["O", 0.1393, 0.3091, 0.6596], ["O", 0.7834, 0.3264, 0.6266], ["O", 0.3105, 0.0255, 0.6882], ["O", 0.2171, 0.0516, 0.7865], ["Hf", 0.9788, 0.77, 0.7992], ["O", 0.0268, 0.0367, 0.516], ["O", 0.8619, 0.3769, 0.4828], ["O", 0.5089, 0.423, 0.7617], ["O", 0.5688, 0.1901, 0.5825], ["Hf", 0.354, 0.6126, 0.5643], ["Al", 0.7064, 0.7782, 0.7452], ["Hf", 0.4399, 0.9785, 0.6395], ["O", 0.4044, 0.85, 0.8235], ["O", 0.3513, 0.3643, 0.9845], ["Hf", 0.8269, 0.1367, 0.9091], ["O", 0.7836, 0.5311, 0.5834], ["O", 0.1822, 0.0109, 0.8703], ["O", 0.4874, 0.738, 0.5633], ["O", 0.2793, 0.1927, 0.5368], ["Hf", 0.4487, 0.2969, 0.8877], ["O", 0.9488, 0.674, 0.6359], ["O", 0.1097, 0.2435, 0.8164], ["Hf", 0.0477, 0.0664, 0.8173], ["Hf", 0.1924, 0.9423, 0.7303], ["O", 0.4236, 0.3264, 0.5031], ["O", 0.799, 0.8014, 0.7917], ["Hf", 0.7269, 0.9151, 0.6302], ["O", 0.1087, 0.1029, 0.7066], ["Al", 0.2431, 0.095, 0.5806], ["O", 0.782, 0.9628, 0.7311], ["O", 0.3376, 0.3977, 0.6869], ["O", 0.1506, 0.834, 0.7959], ["Hf", 0.6428, 0.2366, 0.647], ["O", 0.9365, 0.4514, 0.7647], ["O", 0.3668, 0.8801, 0.979], ["O", 0.5034, 0.6169, 0.8457], ["O", 0.1492, 0.4953, 0.8617]]}, "definitions": "The barrier for holes is the channel's valence edge less the insulator's, and that for electrons is the insulator's conduction edge less the channel's. By our own rule, the glass's valence edge passes over one filled level for every 20 anions, which in oxides usually puts it 0.2 to 0.7 eV under the highest, and with nitrogen can put it further. Its conduction edge passes over up to as many empty levels that are spread over fewer than ten atoms.", "run_times": ["r²SCAN and HSE06 on the channel's crystal in our DFT code (8 atoms): 44 s on 16 vCPUs (Intel Xeon).", "melt, quench and vibrations of the glass with PET-MAD, 6 runs (103 atoms): 2,058 to 2,235 s each on 4 vCPUs (AMD EPYC).", "r²SCAN relaxation of the glass in our DFT code, 6 runs (103 atoms): 117 to 565 s each on 16 vCPUs (AMD EPYC, Intel Xeon).", "levels of the glass in our DFT code, once with HSE06 and twice with dielectric-dependent PBE0, 6 runs (103 atoms): 446 to 1,844 s each on 16 vCPUs (AMD EPYC, Intel Xeon).", "melt and quench of the insulator on the channel with PET-MAD, 10 runs (228 atoms): 587 to 1,546 s each on 16 vCPUs (AMD EPYC, Intel Xeon).", "r²SCAN relaxation of the stack in our DFT code, 10 runs (228 atoms): 401 to 792 s each on 16 vCPUs (AMD EPYC, Intel Xeon)."]}